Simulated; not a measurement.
{"material": "NbCr₂ on diamond(001)", "family": "contacts to diamond", "design": {"semiconductor": "diamond", "face": "(001)", "contact": "NbCr2", "termination": null}, "name": "NbCr₂ on diamond(001)", "semiconductor": "diamond", "semiconductor_face": "(001)", "contact": "NbCr2", "contact_structure": "relaxed from COD 1524739", "contact_space_group": "Fd-3m", "spin": "none, so any magnetic order is left out", "terminating_element": null, "segregated_element": null, "method": "Periodic cells of alternating semiconductor and contact, each with two interfaces and its own orientation of the contact, which takes the strain. The learned potential PET-MAD chose each cell's endings and arrangement. Our DFT code then relaxed all but the semiconductor's middle in r²SCAN (PAW, 480 eV). A barrier joins r²SCAN's Fermi level to the bulk's HSE06 band edges through the electrostatic potential in that middle, with spin–orbit coupling in the valence edge. It and the interface energy are means of the cell's two interfaces. The interface energy is against the bulk semiconductor and the strained contact, whose strain energy is the learned potential's, at the chemical potentials given, which are in the middle of any range that is left free, and against the pure element for any added atoms. That with no reservoir has each cell at the potentials that favour it least, of those that the two crystals allow. A relaxation has settled once its forces are under 0.12 eV/Å and the next step promises under 0.03 eV, or once they are under 0.35 eV/Å and two steps have gained under 0.03 eV.", "check_against_measurements": {"summary": "This method failed its comparison with measurements on such contacts. Against published hole barriers of 38 contacts on bare or terminated diamond, it was 0.62 eV off (root mean square), and 0.31 eV too high on average. The difference between two contacts or terminations was 0.66 eV off, which ties with the 0.67 eV of predicting none. Compounds and interface energies are unchecked. That comparison came before terminated faces were made to keep their order, and a rerun of most of those cases was no better. The calculated gap is 5.30 eV, against a measured 5.47 (as quoted by Baumann and Nemanich, Journal of Applied Physics 83, 2072, 1998). So these values are this method's, and aren't known to be a real contact's.", "properties": {}}, "notes": ["with one cell, the barrier is that of the arrangement found, and another search could give a different one", "every interface is clean and at 0 K; the search lets the outer 3 to 4 Å of each crystal mix, which for a reactive metal can take up most or all of the contact, as that may be only 11 Å thick", "the search is short and can miss the lowest arrangement, and the barriers have no image lowering or band bending", "the k-mesh is shifted to leave out the zone's centre, so states at a band's very edge aren't sampled; a negative barrier means that the Fermi level lies in the band, and its size is rough", "VASP supplied the band edges' small steps from the k-mesh to the true extrema, and the spin–orbit shift"], "electron_barrier_eV": 3.96, "hole_barrier_eV": 1.34, "hse06_band_gap_eV": 5.3, "interface_energy_J_per_m2": 3.47, "interface_energy_with_no_reservoir_J_per_m2": 3.48, "values_are": "means over the cells", "cells_without_a_result": 0, "barrier_standard_error_eV": 0.14, "barrier_standard_error_is": "from the 0.14 eV by which such a contact's cells usually scatter", "chemical_potentials_against_the_elements_eV": {"C": 0.0, "Nb": -0.04, "Cr": -0.02}, "cells": [{"contact_face": "(100)", "contact_strains_percent": [3.0, 3.0], "area_angstrom2": 25.4, "formula": "C84Cr16Nb9", "electron_barrier_eV": 3.96, "hole_barrier_eV": 1.34, "interface_energy_J_per_m2": 3.47, "k_mesh": [6, 6, 1], "largest_force_eV_per_angstrom": 0.142, "relaxation_settled": true, "thickest_mixed_layer_angstrom": 0.0, "contact_atoms": 25, "contact_atoms_over_3.6_angstrom_from_the_semiconductors": 19, "structure_from_the_learned_potential": {"lattice_angstrom": [[5.035, 0.0, 0.0], [0.0, 5.035, 0.0], [-2.522, -0.014, 33.498]], "species": ["Cr", "Cr", "Nb", "Cr", "Cr", "Nb", "C", "C", "C", "C", "C", "C", "C", "C", "C", "C", "C", "C", "C", "C", "C", "C", "C", "C", "C", "C", "C", "C", "C", "C", "C", "C", "C", "C", "C", "C", "C", "C", "C", "C", "C", "C", "C", "C", "C", "C", "C", "C", "C", "C", "C", "C", "C", "C", "C", "C", "C", "C", "C", "C", "C", "C", "C", "C", "C", "C", "C", "C", "C", "C", "C", "C", "C", "C", "C", "C", "C", "C", "C", "C", "C", "C", "C", "C", "C", "C", "C", "C", "C", "C", "Nb", "Cr", "Cr", "Nb", "Cr", "Cr", "Nb", "Cr", "Cr", "Nb", "Cr", "Cr", "Nb", "Cr", "Cr", "Nb", "Cr", "Cr", "Nb"], "cartesian_positions_angstrom": [[1.264, 2.521, -12.559], [3.761, 2.521, -12.558], [5.032, 0.003, -11.776], [2.516, 1.107, -10.772], [2.516, 3.941, -10.769], [5.037, 2.526, -10.123], [3.354, 1.262, -8.849], [1.669, 1.258, -8.857], [3.357, 3.773, -8.848], [1.673, 3.777, -8.851], [3.689, 0.005, -8.042], [1.337, 0.001, -8.039], [3.688, 2.519, -8.016], [1.338, 2.515, -8.016], [5.037, -0.001, -7.216], [5.03, 2.515, -7.178], [2.513, 0.004, -7.038], [2.512, 2.519, -7.022], [5.04, 1.258, -6.274], [5.038, 3.779, -6.276], [2.512, 3.778, -6.18], [2.519, 1.255, -6.177], [3.786, 3.779, -5.339], [1.249, 1.253, -5.34], [3.79, 1.26, -5.338], [1.248, 3.777, -5.337], [1.248, 2.515, -4.446], [3.789, 2.52, -4.446], [3.788, 0.001, -4.448], [1.246, -0.001, -4.448], [2.518, 2.518, -3.561], [2.518, 0.0, -3.561], [0.0, 2.518, -3.561], [0.0, 0.0, -3.561], [2.518, 3.777, -2.67], [2.518, 1.259, -2.67], [0.0, 3.777, -2.67], [0.0, 1.259, -2.67], [3.777, 1.259, -1.78], [3.777, 3.777, -1.78], [1.259, 1.259, -1.78], [1.259, 3.777, -1.78], [3.777, 2.518, -0.89], [3.777, 5.036, -0.89], [1.259, 2.518, -0.89], [1.259, 5.036, -0.89], [0.0, 0.0, 0.0], [0.0, 2.518, 0.0], [2.518, 0.0, 0.0], [2.518, 2.518, 0.0], [0.0, 1.259, 0.89], [0.0, 3.777, 0.89], [2.518, 1.259, 0.89], [2.518, 3.777, 0.89], [1.259, 3.777, 1.78], [1.259, 1.259, 1.78], [3.777, 3.777, 1.78], [3.777, 1.259, 1.78], [1.259, 0.0, 2.67], [1.259, 2.518, 2.67], [3.777, 0.0, 2.67], [3.777, 2.518, 2.67], [2.518, 2.518, 3.561], [2.518, 0.0, 3.561], [5.036, 2.518, 3.561], [5.036, 0.0, 3.561], [5.031, 1.267, 4.447], [-0.004, 3.764, 4.45], [2.512, 1.274, 4.451], [2.514, 3.764, 4.45], [1.248, 1.268, 5.34], [3.779, 1.267, 5.338], [3.774, 3.761, 5.338], [1.254, 3.762, 5.339], [3.772, -0.004, 6.182], [1.241, -0.004, 6.184], [1.244, 2.516, 6.283], [3.766, 2.514, 6.278], [2.506, 0.001, 7.026], [5.024, -0.004, 7.042], [2.509, 2.519, 7.18], [-0.014, 2.515, 7.214], [2.508, 1.175, 8.029], [2.501, 3.861, 8.027], [-0.016, 3.86, 8.051], [-0.015, 1.172, 8.045], [3.759, 4.196, 8.857], [1.244, 0.844, 8.856], [1.244, 4.192, 8.857], [3.768, 0.848, 8.863], [2.503, 2.523, 10.129], [1.09, 0.001, 10.776], [3.916, 0.001, 10.779], [-0.013, 2.514, 11.789], [2.504, 1.24, 12.567], [2.505, 3.78, 12.57], [-0.013, 5.026, 13.428], [3.768, 2.506, 14.225], [1.244, 2.507, 14.225], [2.504, 5.025, 15.075], [5.023, 3.761, 15.913], [-0.013, 1.25, 15.915], [2.505, 2.507, 16.753], [1.251, 5.024, 17.594], [3.761, 5.024, 17.594], [5.023, 2.507, 18.431], [2.507, 1.245, 19.285], [2.507, 3.768, 19.285], [-0.011, 5.025, 20.078]]}, "structure_relaxed_in_r2scan": {"lattice_angstrom": [[5.035, 0.0, 0.0], [0.0, 5.035, 0.0], [-2.526, -0.006, 33.307]], "species": ["Cr", "Cr", "Nb", "Cr", "Cr", "Nb", "C", "C", "C", "C", "C", "C", "C", "C", "C", "C", "C", "C", "C", "C", "C", "C", "C", "C", "C", "C", "C", "C", "C", "C", "C", "C", "C", "C", "C", "C", "C", "C", "C", "C", "C", "C", "C", "C", "C", "C", "C", "C", "C", "C", "C", "C", "C", "C", "C", "C", "C", "C", "C", "C", "C", "C", "C", "C", "C", "C", "C", "C", "C", "C", "C", "C", "C", "C", "C", "C", "C", "C", "C", "C", "C", "C", "C", "C", "C", "C", "C", "C", "C", "C", "Nb", "Cr", "Cr", "Nb", "Cr", "Cr", "Nb", "Cr", "Cr", "Nb", "Cr", "Cr", "Nb", "Cr", "Cr", "Nb", "Cr", "Cr", "Nb"], "cartesian_positions_angstrom": [[1.28, 2.519, -12.47], [3.755, 2.519, -12.47], [5.036, 0.001, -11.775], [2.519, 1.03, -10.803], [2.518, 4.007, -10.802], [5.036, 2.519, -10.161], [3.338, 1.261, -8.854], [1.699, 1.263, -8.854], [3.339, 3.775, -8.854], [1.699, 3.772, -8.855], [3.691, 0.001, -8.044], [1.352, -0.0, -8.046], [3.678, 2.518, -8.017], [1.357, 2.518, -8.017], [5.039, 0.003, -7.229], [5.036, 2.518, -7.199], [2.521, 0.001, -7.04], [2.518, 2.516, -7.018], [5.034, 1.256, -6.286], [5.034, 3.783, -6.29], [2.516, 3.78, -6.182], [2.52, 1.256, -6.178], [3.788, 3.78, -5.344], [1.246, 1.256, -5.341], [3.79, 1.258, -5.338], [1.244, 3.778, -5.342], [1.246, 2.517, -4.452], [3.79, 2.521, -4.452], [3.791, -0.001, -4.451], [1.244, -0.002, -4.451], [2.518, 2.518, -3.561], [2.518, 0.0, -3.561], [0.0, 2.518, -3.561], [0.0, 0.0, -3.561], [2.518, 3.777, -2.67], [2.518, 1.259, -2.67], [0.0, 3.777, -2.67], [0.0, 1.259, -2.67], [3.777, 1.259, -1.78], [3.777, 3.777, -1.78], [1.259, 1.259, -1.78], [1.259, 3.777, -1.78], [3.777, 2.518, -0.89], [3.777, 5.036, -0.89], [1.259, 2.518, -0.89], [1.259, 5.036, -0.89], [0.0, 0.0, 0.0], [0.0, 2.518, 0.0], [2.518, 0.0, 0.0], [2.518, 2.518, 0.0], [0.0, 1.259, 0.89], [0.0, 3.777, 0.89], [2.518, 1.259, 0.89], [2.518, 3.777, 0.89], [1.259, 3.777, 1.78], [1.259, 1.259, 1.78], [3.777, 3.777, 1.78], [3.777, 1.259, 1.78], [1.259, 0.0, 2.67], [1.259, 2.518, 2.67], [3.777, 0.0, 2.67], [3.777, 2.518, 2.67], [2.518, 2.518, 3.561], [2.518, 0.0, 3.561], [5.036, 2.518, 3.561], [5.036, 0.0, 3.561], [5.035, 1.274, 4.451], [0.001, 3.761, 4.451], [2.522, 1.272, 4.454], [2.519, 3.763, 4.453], [1.258, 1.27, 5.338], [3.781, 1.271, 5.345], [3.78, 3.763, 5.342], [1.258, 3.764, 5.341], [3.781, -0.002, 6.183], [1.256, 0.0, 6.181], [1.256, 2.516, 6.285], [3.779, 2.518, 6.29], [2.518, 0.0, 7.02], [5.036, -0.0, 7.043], [2.515, 2.519, 7.201], [0.001, 2.516, 7.226], [2.518, 1.16, 8.018], [2.518, 3.877, 8.02], [-0.001, 3.864, 8.046], [-0.0, 1.169, 8.048], [3.774, 4.216, 8.856], [1.262, 0.82, 8.855], [1.26, 4.215, 8.854], [3.773, 0.819, 8.855], [2.516, 2.518, 10.163], [1.029, 0.0, 10.803], [4.002, -0.0, 10.805], [-0.005, 2.516, 11.778], [2.513, 1.235, 12.473], [2.513, 3.795, 12.474], [-0.006, 5.032, 13.404], [3.77, 2.514, 14.168], [1.253, 2.514, 14.168], [2.511, 5.031, 14.994], [5.028, 3.767, 15.837], [-0.007, 1.259, 15.836], [2.51, 2.513, 16.657], [1.256, 5.03, 17.476], [3.764, 5.03, 17.476], [5.028, 2.512, 18.32], [2.51, 1.253, 19.144], [2.51, 3.771, 19.145], [-0.008, 5.03, 19.907]]}}], "run_times": ["structure search with the learned potential PET-MAD (109 atoms): 977 s on 16 vCPUs (AMD EPYC).", "r²SCAN relaxation in our DFT code (109 atoms): 209 s on 16 vCPUs (AMD EPYC).", "r²SCAN single point in our DFT code (109 atoms): 475 s on 16 vCPUs (AMD EPYC)."]}